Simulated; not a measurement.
{"formula": "TeO2", "space_group": "P2_12_12_1", "property": "lattice thermal conductivity", "of": {"temperature_K": 600}, "method": {"name": "the phonons' Boltzmann equation with three-phonon, four-phonon and isotope scattering, and wave-like tunnelling between branches, on forces from r²SCAN", "program": "The DFT code, phono3py 4.13 and FourPhonon 1.3, with our own scripts for the force constants", "known_error": "In our test of r²SCAN near 300 K on 7 crystals with such strongly damped phonons, it was typically a factor of 1.4 from the measured value, and mostly too low."}, "notes": ["The conductivity is a mean over directions, for the perfect lattice as it is at 0 K, whether or not that survives to this temperature.", "The force constants were fitted to the forces in 118 randomly displaced supercells, with Born charges found by perturbation theory with r²SCAN.", "The strongest bonds set the cubic forces' share, which says little of a loosely held atom.", "The carriers' medians are weighted by the heat that each mode carries, and that of the free path needn't be the product of the other two. These medians follow whichever modes still carry the heat, so more scattering can raise them.", "Branches are counted from the lowest at each wavevector.", "The phonons' mesh has 847 wavevectors, and a listed mode's share of the heat is that of all its equivalent wavevectors together. The modes nearest Γ also stand for the longer waves that the mesh misses, so their shares, and those of the lowest frequencies, depend on the mesh. The four-phonon rates are sampled at random, so the lifetime and share of a mode that is scattered mostly that way can be far off.", "Tunnelling between branches is in the conductivity, and is left out of the shares of the heat and of the medians. Tunnelling isn't calculated again for any figure in grains, with one isotope or without four-phonon scattering.", "The grains' walls are taken to scatter every phonon.", "Wavevectors q are in the reciprocal axes of the conventional cell.", "The values leave out spin–orbit coupling.", "The remaining notes are on the crystal's structure and ground state.", "The gap in r²SCAN is typically 20 to 30% too narrow, by our tests.", "With spin–orbit coupling a gap in r²SCAN is usually too narrow, so it needn't be nearer the real one than the gap without."], "caution": "Some of these results are doubtful; see the notes after them.", "values": {"conductivity_W_per_m_K": 1.4, "conductivity_by_axis_W_per_m_K": {"a": 1.5, "b": 1.3, "c": 1.4}, "isotopically_pure_conductivity_W_per_m_K": 1.4, "conductivity_in_100_nm_grains_W_per_m_K": 1.2, "lattice_thermal_diffusivity_mm2_per_s": 0.59, "isochoric_heat_capacity_MJ_per_m3_K": 2.43, "heat_carriers": {"median_free_path_nm": 10, "median_speed_km_per_s": 2.1, "median_lifetime_ps": 4.9, "percent_of_heat_capacity_that_carries_half_the_heat": 0.76}, "frequency_below_which_heat_is_carried_cm-1": {"50%": 39, "90%": 279}, "percent_of_heat_by_frequency_cm-1": {"0 to 50": 61, "50 to 100": 20, "100 to 150": 4, "150 to 200": 3, "200 to 250": 2, "250 to 300": 2, "300 to 350": 1, "350 to 400": 0, "400 to 450": 2, "450 to 500": 2, "over 500": 3}, "percent_of_heat_by_branch": {"1": 26, "2": 22, "3": 23, "4": 6, "5": 3, "6": 2, "7 to 36": 18}, "modes_that_carry_the_most_heat": [{"branch": 1, "at": "q = (1/11, 0, 0)", "equivalent_wavevectors": 2, "frequency_cm-1": 15, "speed_km_per_s": 2.6, "lifetime_ps": 38, "percent_of_heat": 2.6}, {"branch": 3, "at": "q = (0, 1/11, 0)", "equivalent_wavevectors": 2, "frequency_cm-1": 20, "speed_km_per_s": 3.1, "lifetime_ps": 29, "percent_of_heat": 2.5}, {"branch": 3, "at": "q = (1/11, 1/11, 0)", "equivalent_wavevectors": 4, "frequency_cm-1": 30, "speed_km_per_s": 3.1, "lifetime_ps": 15, "percent_of_heat": 2.4}, {"branch": 1, "at": "q = (1/11, 1/11, 1/7)", "equivalent_wavevectors": 8, "frequency_cm-1": 22, "speed_km_per_s": 2.1, "lifetime_ps": 16, "percent_of_heat": 2.1}, {"branch": 3, "at": "q = (1/11, 0, 0)", "equivalent_wavevectors": 2, "frequency_cm-1": 23, "speed_km_per_s": 3.3, "lifetime_ps": 19, "percent_of_heat": 2.1}, {"branch": 1, "at": "q = (0, 0, 1/7)", "equivalent_wavevectors": 2, "frequency_cm-1": 14, "speed_km_per_s": 2.7, "lifetime_ps": 36, "percent_of_heat": 2.0}, {"branch": 2, "at": "q = (0, 1/11, 1/7)", "equivalent_wavevectors": 4, "frequency_cm-1": 20, "speed_km_per_s": 2.4, "lifetime_ps": 24, "percent_of_heat": 2.0}, {"branch": 1, "at": "q = (0, 1/11, 0)", "equivalent_wavevectors": 2, "frequency_cm-1": 13, "speed_km_per_s": 2.1, "lifetime_ps": 46, "percent_of_heat": 1.9}], "heat_capacity_weighted_anharmonic_linewidth_percent_of_frequency": 6.7, "cubic_forces_at_classical_thermal_displacements_percent_of_harmonic": 21, "four_phonon_percent_of_heat_carrying_phonons_scattering": 19, "tunnelling_percent_of_conductivity": 26}, "structure": {"cell": {"a": 4.433, "b": 4.882, "c": 8.785}, "sites": [["Te", "4a", 0.1184, 0.0321, 0.3975], ["O", "4a", 0.1712, 0.2464, 0.2246], ["O", "4a", 0.2252, 0.3572, 0.5397]], "relaxed_in": "r²SCAN", "starting_structure": "a measured one from the Crystallography Open Database"}, "ground_state": {"method": "r²SCAN", "program": "dft", "energy_above_hull_meV_per_atom": 0, "magnetic_order": "none"}, "notes_on_the_results": {"notes": ["The conductivity would be 19% higher without four-phonon scattering, and 1% higher in the relaxation-time approximation.", "Our own correction for the longest sound waves, which phono3py's mesh samples poorly, gives 10% of the conductivity.", "At 600 K its phonons are strongly damped. Heat then also shifts their frequencies, which is left out, and can change the value by a third or more.", "A separate calculation of its harmonic spectrum, by frozen waves, found no imaginary mode at its own wavevectors."]}, "run_times": {"this_property": ["Drawing of randomly displaced supercells: 2 s on 4 vCPUs (AMD EPYC).", "r²SCAN single point, 58 runs: from 10 s (36 atoms, 6 k-points) to 22 s (60 atoms, 4 k-points) on 4 vCPUs (AMD EPYC), summing to 15 min.", "r²SCAN single point, 64 runs: from 7 s to 16 s (both of those: 60 atoms, 2×2×2 k-mesh) on 16 vCPUs (AMD EPYC), summing to 10 min.", "r²SCAN DFPT permittivity and Born charges with their ground state (12 atoms, 48 k-points, further k-points of its own for the field's response): 16 s on 16 vCPUs (AMD EPYC).", "phono3py and FourPhonon, phonon Boltzmann transport with three-phonon scattering and randomly sampled four-phonon processes, after a fit of force constants to given forces (12 atoms, 847 three-phonon q-points): 4.4 min on 16 vCPUs (Intel Xeon).", "Together these used 5.0 vCPU-hours."]}}